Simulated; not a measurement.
{"formula": "CoInCrS3", "space_group": "P2_1/m", "property": "plasma frequency and Fermi velocity", "method": {"name": "r²SCAN", "program": "The DFT code and BoltzTraP2 26.3.1", "known_error": "In our tests on 28 metals, its plasma frequencies missed the measured ones by 13% in the median and were mostly too high, most of all in the magnets Fe and FeSn, at 1.7 and 2.6 times the measured."}, "notes": ["BoltzTraP2 interpolated the bands from 328 irreducible k-points. The sums over the Fermi surface are at 300 K, without spin–orbit coupling. The plasma frequency is Drude's, unscreened. All electrons are taken to have one mean free path λ, which isn't calculated. Correlations that make electrons heavier are left out.", "These are the figures of the magnetic order that is given, and can change much with that order.", "The remaining notes are on the crystal's structure and ground state.", "Without a U, r²SCAN can turn an insulating sulfide or selenide with moments into a metal, as r²SCAN did GaV₄S₈ in our tests, though most such metals had no gap in HSE06 either.", "r²SCAN can give a metal moments that are too large, or that the real one lacks, and can choose the wrong order.", "r²SCAN puts the magnetic metals Cr, Fe and Co too low in energy beside many of their compounds, so this crystal's energy above the hull may be too high."], "caution": "Some of these results are doubtful; see the notes after them.", "structure": {"cell": {"a": 7.64, "b": 3.528, "c": 9.478, "beta": 111.65}, "sites": [["Co", "2e", 0.0284, 0.25, 0.1025], ["In", "2e", 0.4868, 0.25, 0.7761], ["Cr", "2e", 0.9687, 0.25, 0.6564], ["S", "2e", 0.1673, 0.25, 0.9261], ["S", "2e", 0.2443, 0.25, 0.3342], ["S", "2e", 0.8369, 0.25, 0.3851]], "relaxed_in": "r²SCAN", "starting_structure": "a calculated one from the Alexandria database"}, "values": {"plasma_frequency_eV": 0.97, "rms_fermi_velocity_1e5_m_per_s": 2.28, "resistivity_times_mean_free_path_1e-16_ohm_m2": 124, "lowest_plasma_frequency_eV": 0.18, "highest_plasma_frequency_eV": 1.22, "resistivity_times_mean_free_path_along_best_axis_1e-16_ohm_m2": 80.8, "resistivity_times_mean_free_path_along_worst_axis_1e-16_ohm_m2": null}, "ground_state": {"method": "r²SCAN", "program": "dft", "energy_above_hull_meV_per_atom": 153, "magnetic_order": "antiferromagnetic"}, "notes_on_the_results": {"notes": ["The plasma frequency is 1.22 eV along c, 1.15 along b and 0.18 normal to the bc plane, with a root mean square of 0.97. On their own k-mesh, these sums have 0.14 states per eV and atom at the Fermi level.", "The resistivity times λ is 80.8 × 10⁻¹⁶ Ω m² along c, 86.5 along b and 4100 normal to the bc plane, with a harmonic mean of 124. A product of over 999 isn't given as a value, since it is only rough, and the k-mesh's noise can make it far too low.", "A plasma frequency under 0.2 eV may be mostly the k-mesh's noise.", "In this method it has few carriers, whose number rests on a slight overlap of the bands, so these figures are only rough."]}, "run_times": {"this_property": ["r²SCAN single point with band energies, 5 runs (24 atoms, 192 k-points, spin-polarised): from 72 s (bands at 50 k-points) to 2.6 min (bands at 320 k-points) on 16 vCPUs (AMD EPYC), summing to 9.7 min.", "BoltzTraP2, band interpolation and Boltzmann transport, 3 runs (24 atoms, 14 bands): from 2 s (50 irreducible k-points) to 3 s (328 irreducible k-points) on 4 vCPUs (Intel Xeon), summing to 7 s.", "Together these used 2.6 vCPU-hours."]}}